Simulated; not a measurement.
{"formula": "Sr2Cu6Ge2P3", "space_group": "I4/mmm", "property": "optical response and colour of a metal", "method": {"name": "r²SCAN", "program": "dft", "known_error": "In our tests on 21 metals, its reflectance near 633 nm missed the measured one by 4 percentage points in the median, but by 19 to 28 in copper, TiN and AuAl₂, and in an earlier test by 38 in VN."}, "notes": ["The spectrum is that of independent particles, without local fields or spin–orbit coupling. The free electrons' damping isn't calculated, but taken as 0.1 eV. The transitions between bands are smeared by 0.1 eV, and their lifetimes, which would smooth peaks and dips, are left out.", "A reflectance is a flat surface's at normal incidence, and the colour is that of its mirror reflection in daylight. They and ε are means over polarisations. The film is free-standing and has that mean ε, and the sunlight is AM1.5G. The sphere is far smaller than the wavelength, and a value for a range is a mean over photon energy. The dip is the lowest clear local minimum from 390 to 750 nm, and its place is only rough.", "r²SCAN puts the filled d bands of Cu too high, so any transitions from them begin too low, in a true metal by some tenths of an eV.", "The lowest plasmon is taken as the first energy at which ε₁ rises through zero with an ε₂ under 2, or under 5 if that zero is sharp. The strongest peak of energy loss can lie far higher. Over 8 eV ε₁ often grazes zero, so the plasmon can be many eV wide, and another zero could have counted. Its energy hasn't been tested against measurement."], "values": {"unscreened_plasma_energy_of_free_electrons_eV": 4.04, "least_unscreened_plasma_energy_over_polarisations_eV": 2.55, "polarisation_of_plasmon_and_onset": "across c", "lowest_plasmon_eV": 15.52, "interband_onset_eV": null, "reflectance_percent": {"450 nm": 38, "550 nm": 38, "633 nm": 36, "650 nm": 36}, "permittivity_at_633_nm": {"ε1": 5.0, "ε2": 11}, "dip_in_reflectance": {"wavelength_nm": 720, "reflectance_percent": 35}, "interband_ε2": {"0.5 eV": 45, "0.75 eV": 24, "1 eV": 20, "1.25 eV": 13, "1.5 eV": 8.2, "2 eV": 11, "3 eV": 10, "5 eV": 8.4}, "colour_CIELAB": {"L*": 68, "a*": 0, "b*": -1, "C*": 1}, "sunlight_absorbed_by_an_opaque_piece_percent": 51, "daylight_through_a_10_nm_film_percent": 37, "width_of_hyperbolic_range_eV": 0.0, "absorption_of_a_small_sphere_in_water_um2_per_um3": {"400 to 700 nm": 15, "700 to 1350 nm": 12}, "mean_interband_ε2_from_800_to_2500_nm": 20}, "structure": {"cell": {"a": 4.123, "c": 25.247}, "sites": [["Sr", "4e", 0, 0, 0.1519], ["Cu", "4d", 0, 0.5, 0.25], ["Cu", "8g", 0, 0.5, 0.05], ["Ge", "4e", 0, 0, 0.3983], ["P", "2a", 0, 0, 0], ["P", "4e", 0, 0, 0.3012]], "relaxed_in": "r²SCAN", "starting_structure": "a calculated one, made by putting other elements into a structure from the Materials Project or the Crystallography Open Database and relaxing it with the learned potential PET-OMat"}, "ground_state": {"method": "r²SCAN", "program": "dft", "energy_above_hull_meV_per_atom": 41, "magnetic_order": "none"}, "notes_on_the_results": {"notes": ["The free electrons' plasma energy is 4.04 eV (4.6 across c and 2.5 along c). The plasmon is given for light polarised across c, where the crystal conducts best. That polarisation's ε₁ first rises through zero at 1.60 eV, but with an ε₂ of 6.1 that is too damped to count as a plasmon. The lowest zero that is sharp, or has little loss, is the plasmon at 15.52 eV.", "Up to 8 eV, the mean ε₂ of the transitions between bands has a local peak of 12 at 3.5 eV. For light polarised across c, the ε₂ of the transitions between bands is already over 1 at 0.3 eV, the lowest energy that is looked at, so no onset is given. A clear window, in which it stays under 1 just above the plasmon, is looked for only where the plasmon lies under 5 eV.", "At 633 nm, by axis, ε is 3.8 + 7.2i across c and 7.6 + 19i along c. Depending on the polarisation, it reflects 30% across c and 49% along c, a contrast of 18 points by the unrounded values.", "Between 0.5 and 5 eV, a small sphere of it in water absorbs with its most prominent peak at 1.47 eV, where its cross-section for each volume is 21 μm² per μm³ and ε is −2.9 + 6.0i for the polarisation that absorbs most. By 5 eV that cross-section has risen further, to 52. The sphere's plasmon needs ε₁ near −3.5 and a small ε₂.", "From 3.47 eV to 4.44 eV, ε₁ is negative for one polarisation and positive for another, and that is the widest of several such stretches. But to count as hyperbolic it has to be larger in size than ε₂ in both, and no such range is 0.05 eV wide. Within that stretch it comes nearest at 3.72 eV, where ε is 3.2 + 11i across c and −2.9 + 10i along c."]}, "run_times": {"this_property": ["r²SCAN single point with independent-particle optics (13 atoms, 288 k-points, 165 bands, k·p interpolation between the k-points): 2.7 min on 4 vCPUs (AMD EPYC)."]}}